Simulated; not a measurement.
{"step": "AlH3(N(CH3)3)* → AlH2(N(CH3)3)* + H*", "covered_by": "Ru*, 24 in the cell, or 22.3 a nm²", "face": "RuAl(100)", "about": "Part of a network of reactions for the thermal atomic layer deposition of RuAl on itself. The slab was cut from the crystal at rev-vdW-DF2's lattice (a = 2.993 Å), and is 8.8 Å thick, with its lowest 57% of atoms held and Al outermost. In rev-vdW-DF2 it had the lowest surface energy of 8 endings of 5 low-index faces that aren't polar, each in its smallest cell, at chemical potentials midway between those of the film's equilibria with its two neighbouring solids. In rev-vdW-DF2's tests of this slab with Cl, CO and an adatom, a finer k-mesh than the energies' moved an energy of adsorption by up to 0.02 eV (0.9%), a wider cell (where the site was the same) by 0.02 eV (0.9%), and more held layers by 0.02 eV (1.2%), where the percentages are of those energies' mean size.", "method": "Plane-wave PAW DFT in our DFT code. rev-vdW-DF2 made the structures and vibrations, from starts that learned potentials proposed, and r²SCAN+rVV10, optB88-vdW and RPBE are single points on those structures. optB88-vdW is close kin to rev-vdW-DF2, so their agreement shows little. RPBE has no dispersion, so it binds large fragments too weakly, to the slab and to each other. A star marks what is adsorbed. Energies are electronic, with no zero-point energy unless they say so. PET-MAD ran with D3 dispersion. The slab is Al48Ru36, with its lowest 48 atoms held, in a cell of 1.07 nm² by 30 Å, with a dipole correction. Its k-mesh is 2×2 shifted for structures and 3×3 for energies, which are extrapolated from a Gaussian smearing of 0.2 eV. Each energy had a search for lower electronic states. rev-vdW-DF2's also tested for a magnet, and the other methods have spin only where it found one. In a bond or a structure the slab's atoms are marked (s) and the layer's (l), and z is from the slab's highest atom under the layer alone. Atoms count as bonded within 1.22 times the sum of their covalent radii plus 0.1 Å, and hollows of different stacking aren't told apart. Wavenumbers are with the slab held still, so by the reduced mass the stretch of a bond to one of its atoms is too low, by up to about half where that atom is much the lighter. The layer is held still too, so the stretch of a heavy atom's bond to one of its light atoms can be several times too low. The layer serves as the surface. Its atoms stay near their places in the lowest arrangement found in which all touch the slab, and none of the slab's moves by over about 1.8 Å. Each energy is taken against that layer alone. Whatever the equation names is added to the whole layer. Whether such a layer would form, or last at a process's temperature, isn't tested here. Each reactant and product is at its lowest found, in a cell of its own with the whole layer.", "the_layer_alone_in_rev-vdW-DF2": {"copies_by_their_bonds": {"Ru to 4 Al and 1 Ru": 12, "Ru to 1 Al": 12}, "contacts_of_bonding_length_between_copies": {"Ru–Ru": 96}}, "search": "The learned potential PET-MAD began 18 scans and 40 guesses with the bonds half made, and refined the lowest. DFT tried 3 of its lowest paths, and a lower one may exist. Moves between sites are taken to be faster than the step.", "known_errors": ["Against 15 barriers of small molecules on Ru, Rh, Ir and NiAl, derived from measurements (three are those of functionals that match molecular beams, one of them RPBE), the mean absolute error was 0.41 eV (46% of the mean size) in rev-vdW-DF2, 0.50 (55%) in r²SCAN+rVV10, 0.35 (39%) in optB88-vdW and 0.16 (18%) in RPBE. On average rev-vdW-DF2 put the 7 from the gas 0.56 eV (77%) too low, the 5 splittings on the surface 0.29 eV (31%) too low and the 3 recombinations 0.28 eV (22%) too high. In rev-vdW-DF2, 29 differences between them of over 0.2 eV (0.87 on average) were 58% off, and 86% had the right sign. So rev-vdW-DF2 missed our pass mark (0.2 eV and 25%, with differences under 50% off and 85% right in sign). RPBE met it. Trends between faces are barely tested. No measured case had a halogen, a precursor or a large ligand, or was on Mo or a silicide.", "In all 26 whole reactions that were checked against tabulated enthalpies (of metal halides, carbonyls and RuO₄), all four methods put the way from the gaseous precursor to the film too far uphill, by a mean 1.6 to 1.9 eV a molecule (47% to 57% of the mean size). Their spread doesn't show this error, and how it's shared among the steps is unknown.", "That check is of clean faces. Among spectators only two values were checked, water's binding among O on Ru and CO's barrier to burning among O on Rh (with 0.44 of a layer, against the measured 0.5), and the mean absolute error was 0.18 eV (20% of the mean size) in rev-vdW-DF2, 0.33 (37%) in r²SCAN+rVV10, 0.18 (21%) in optB88-vdW and 0.27 (30%) in RPBE. These are too few for a pass.", "A lower arrangement may exist. A fragment that is no step's reactant has seldom had such a start.", "Of 161 random states and tops on covered faces, a search twice as long from another seed found one lower by over 0.1 eV for 29 (18%), by 1.12 eV at most, and only a higher one for 25. It found one for 1 of the 2 that had none.", "In 14 random cases with no spin in the narrower cells, VASP's r²SCAN+rVV10 gave the saddles' heights over their two ends within 0.008 eV of this program's on average (1.0% of their mean size), and 0.04 eV at worst."], "outcome": "The top is a saddle that was converged on DFT's forces, with a negative curvature along its mode. DFT relaxations from its two sides gave the structures before and after it. Those could stop at 0.05 eV/Å, so either may be a shelf and no true minimum. The Al–H distance is already 2.08 Å in the minimum before this saddle, as such a bond is stretched in the reactant too.", "top_above_the_reactants_eV": {"covered": {"rev-vdW-DF2": 0.11, "r²SCAN+rVV10": 0.45, "optB88-vdW": 0.11, "RPBE": 0.16, "range": "0.34 eV, 164% of their mean size (0.34 eV without RPBE)"}, "clean": {"rev-vdW-DF2": 0.88, "r²SCAN+rVV10": 1.01, "optB88-vdW": 0.86, "RPBE": 0.84}}, "top_above_the_free_molecule_eV": {"covered": {"rev-vdW-DF2": -5.59, "r²SCAN+rVV10": -5.6, "optB88-vdW": -5.37, "RPBE": -4.32, "range": "1.28 eV, 25% of their mean size (0.23 eV without RPBE)", "signs": "agree"}, "clean": {"rev-vdW-DF2": -1.23, "r²SCAN+rVV10": -1.32, "optB88-vdW": -1.21, "RPBE": -0.44}}, "rise_of_the_top_from_the_clean_face_eV": {"rev-vdW-DF2": -4.36, "r²SCAN+rVV10": -4.28, "optB88-vdW": -4.16, "RPBE": -3.88, "range": "0.48 eV, 12% of their mean size (0.20 eV without RPBE)", "signs": "agree"}, "rates": {"about": "By transition-state theory, at kT/h over the highest in free energy of the top and the two sides, with no tunnelling, diffusion or count of equivalent paths. Where two fragments meet, a constant is per site, and is to be multiplied by both coverages. The adsorbate's atoms vibrate harmonically on a rigid slab, with imaginary modes and those under 50 cm⁻¹ raised to that, which understates the entropy of what is loosely bound. They leave out the layer's own vibrations and the entropy of its arrangements. The products apart have no energy here, so no rise to them is counted.", "°C": [200, 300, 400], "forward": {"rev-vdW-DF2_zero_point_change_to_the_top_eV": -0.04, "rev-vdW-DF2_prefactor_over_the_top_at_300_°C_per_s": "9.1e+12", "log10_rate_constant_per_s": {"rev-vdW-DF2": [12.2, 12.3, 12.5], "r²SCAN+rVV10": [8.5, 9.3, 9.9], "optB88-vdW": [12.1, 12.3, 12.5], "RPBE": [11.6, 11.9, 12.1], "range": [3.7, 3.0, 2.6], "range_without_RPBE": [3.7, 3.0, 2.6]}}, "from_the_gas": {"about": "Of an ideal gas that is trapped at every collision, and then either leaves or takes this step, on 15 sites a nm².", "collisions_per_site_and_s_at_10_Pa": [8600.0, 7800.0, 7200.0], "log10_chance_per_collision": {"rev-vdW-DF2": [0.0, 0.0, 0.0], "r²SCAN+rVV10": [0.0, 0.0, 0.0], "optB88-vdW": [0.0, 0.0, 0.0], "RPBE": [0.0, 0.0, 0.0], "range": [0.0, 0.0, 0.0], "range_without_RPBE": [0.0, 0.0, 0.0]}}}, "in_rev-vdW-DF2": {"apart": {"AlH3(N(CH3)3)*": "Al to 5 Ru; H to 1 Ru (×2); H to 2 Ru", "H*": "H to 2 Ru"}, "along_the_path": {"before": {"eV_against_the_top_on_the_structures_mesh": -0.07, "parting_Al1–H17_Å": 2.08, "bonded": "Al to 5 Ru; H to 2 Ru; H to 1 Ru (×2)"}, "top": {"eV_against_the_top_on_the_structures_mesh": 0.0, "parting_Al1–H17_Å": 2.81, "bonded": "Al to 5 Ru; H to 2 Ru; H to 1 Ru (×2)"}, "after": {"eV_against_the_top_on_the_structures_mesh": -0.06, "parting_Al1–H17_Å": 3.21, "bonded": "Al to 5 Ru; H to 2 Ru (×2); H to 1 Ru"}}, "at_the_top": {"bonds_to_the_slab_Å": {"Al1–Ru(l)": [2.48, 2.5, 2.62, 2.63, 3.02], "H15–Ru(l)": [1.88, 1.9], "H16–Ru(l)": [1.64], "H17–Ru(l)": [1.66]}, "own_bonds_Å": {"Al1–N6": 2.02, "C2–N6": 1.49, "N6–C7": 1.49, "N6–C11": 1.49, "Al1–H15": 1.95}, "bader_charge_e": 0.9, "bader_charges_e": {"Al1": 1.88, "C2": 0.27, "N6": -1.15, "C7": 0.28, "C11": 0.28}, "work_function_eV": {"the_layer_alone": 5.1, "with_it": 3.43}, "moment_of_the_cell_μB": {"the_layer_alone": 11.41, "with_it": 6.91}, "wavenumbers_cm-1": "368i 54 58 65 145 167 179 239 263 275 290 296 378 406 411 413 419 462 527 622 731 800 975 978 1037 1084 1085 1133 1222 1225 1226 1393 1394 1422 1430 1432 1434 1450 1452 1462 1749 1857 2926 2928 2934 3014 3015 3018 3042 3044 3045", "structure_Å": "Al1 0.00 0.00 4.58; C2 1.42 0.66 6.99; H3 2.23 0.03 6.59; H4 1.51 1.66 6.56; H5 1.48 0.71 8.09; N6 0.10 0.08 6.60; C7 -1.00 0.94 7.11; H8 -1.96 0.51 6.82; H9 -0.93 1.01 8.21; H10 -0.91 1.94 6.66; C11 -0.03 -1.30 7.15; H12 -0.99 -1.72 6.84; H13 0.78 -1.93 6.75; H14 0.03 -1.26 8.25; H15 1.59 -1.10 4.36; H16 -2.05 -0.58 4.80; H17 0.13 2.80 4.54; Ru(l) 2.18 0.23 3.15; Ru(l) -1.97 -0.54 3.16; Ru(l) -0.24 2.02 3.12; Ru(l) 0.14 -0.13 1.57; Ru(l) 0.59 -2.14 3.16"}}, "doubts": ["Some of these results are doubtful; see the notes after them."], "notes_on_the_results": {"doubts": ["AlH3(N(CH3)3)* had the program's warning on its electronic state: changed order.", "AlH3(N(CH3)3)* has a pose 0.16 eV lower in rev-vdW-DF2 that counts as broken, though its Al–H distance is only 2.19 Å, so its energy depends on where a bond is taken to end.", "AlH3(N(CH3)3)* is 0.55 eV higher in rev-vdW-DF2 in the lowest pose found with no bond past the usual limit.", "In rev-vdW-DF2 1 of 5 starts of AlH3(N(CH3)3)* didn't stay as they were. The lowest of those became AlH(N(CH3)3)* + 2 H*, 0.16 eV below the given state, which may be short-lived.", "On PET-MAD 77 of 112 starts of AlH3(N(CH3)3)* broke up, so it may split as it lands. Its state is only the lowest that stayed whole.", "H* moves distant atoms of the slab or the layer by up to 0.48 Å, so its energy may include a change of the face itself.", "H* has a moment in r²SCAN+rVV10 that differs from rev-vdW-DF2's by over 2 μB, so that energy may include the slab's own magnetism.", "The top has a moment in r²SCAN+rVV10 that differs from rev-vdW-DF2's by over 2 μB, so that energy may include the slab's own magnetism.", "The layer itself may not last. In rev-vdW-DF2 a structure of it in which a copy rose out of contact with the slab lay 0.42 eV lower, and was set aside.", "The layer alone has a moment in r²SCAN+rVV10 that differs from rev-vdW-DF2's by over 2 μB, so that energy may include the slab's own magnetism."]}, "run_times": ["a search for a fragment's layers with the learned potential PET-MAD (109 atoms): 1,472 s on 16 vCPUs (AMD EPYC).", "anneals by molecular dynamics, and relaxations with a learned potential, and not DFT (108 atoms): 94 s on one shared H100.", "relaxations with a learned potential, and not DFT (108 atoms): 1 s on one shared H100.", "rev-vdW-DF2 relaxation of a slab in our DFT code, 3 runs (108 atoms): 149 to 585 s each on 16 vCPUs (AMD EPYC).", "rev-vdW-DF2 single point on a slab in our DFT code, with a search for lower electronic states, 3 runs (108 to 125 atoms): 185 to 1,085 s each on 32 vCPUs (AMD EPYC, Intel Xeon).", "a search for a fragment's poses with the learned potential PET-MAD (125 atoms): 1,902 s on 16 vCPUs (Intel Xeon).", "a search for a step's saddles with the learned potential PET-MAD (125 atoms): 1,559 s on 16 vCPUs (AMD EPYC).", "rev-vdW-DF2 search for a saddle and its ends in our DFT code, with the learned potential PET-MAD choosing the steps, 3 runs (125 atoms): 726 to 7,654 s each on 16 vCPUs (AMD EPYC, Intel Xeon).", "r²SCAN+rVV10 single point on a slab in our DFT code, with a search for lower electronic states, 2 runs (108 to 125 atoms): 306 to 428 s each on 32 vCPUs (AMD EPYC, Intel Xeon).", "optB88-vdW single point on a slab in our DFT code, with a search for lower electronic states, 2 runs (108 to 125 atoms): 135 to 194 s each on 32 vCPUs (AMD EPYC).", "RPBE single point on a slab in our DFT code, with a search for lower electronic states, 2 runs (108 to 125 atoms): 121 to 267 s each on 32 vCPUs (AMD EPYC).", "rev-vdW-DF2 single point on a slab in our DFT code, with a search for lower electronic states (108 atoms): 555 s on 16 vCPUs (Intel Xeon).", "rev-vdW-DF2 force constants of an adsorbate by finite differences in our DFT code, 3 runs (125 atoms): 971 to 2,212 s each on 16 vCPUs (AMD EPYC)."]}